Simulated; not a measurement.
{"material": "amorphous Si₂₆As₁₄Te₄₈S₁₂", "nominal_atomic_percent": {"As": 14.0, "S": 12.0, "Si": 26.0, "Te": 48.0}, "how_its_cells_were_made": "A learned potential (a NEP) cooled 6 melts of about 100 atoms (starting temperature 1200 K) at 0.7 K/ps, under 0.3 GPa, and another, PET-MAD, annealed them. VASP, in r²SCAN+rVV10 without spin, then relaxed each glass's atoms and volume at 0 K. The melts were cooled under a load, which was chosen to bring six trial glasses near their measured densities. So fast a quench leaves more disorder than a real glass has, and the composition may really crystallise or unmix.", "cells": 6, "density": {"method": "The volume that VASP's r²SCAN+rVV10 gave after the learned potential's quench.", "known_error": "It was about 4% under the measured density in 32 chalcogenide glasses and films.", "g_per_cm3": 4.1}, "thermal_conductivity": {"method": "Calculated by the harmonic theory of Allen and Feldman, in r²SCAN+rVV10 without spin, by our plane-wave PAW DFT code. That relaxed each cell's atoms again at its volume, to 0.003 eV/Å, and found its force constants by perturbation theory, at 300 eV and Γ. They were interpolated to 4×4×4 wavevectors, with the long-ranged forces of the Born charges. Those forces are left out in cells 3 and 4, where the filled and empty levels at that k-point, which may be a defect's, lie within 0.5 eV, and the levels there are smeared by 0.05 eV. A mode's diffusivity sums its couplings to the others by the heat flux, and we gave that sum's delta function a Gaussian's standard deviation of 0.42 to 0.45 meV, which is four spacings of the lower half of the modes. The modes have Bose–Einstein statistics, and the structure is frozen at every temperature. Anharmonicity, the long free paths of sound waves, any electrons' heat and a film's interfaces are left out.", "known_error": "It usually reads low, and it failed its check on changes. For about 35 chalcogenide glasses and films at room temperature, it gave a median of about 0.75 of the measured value, and 0.6 to 1.15 for eight in ten. Most bulk selenides read about 0.7, as did Ge₂Sb₂Te₅, the best-measured film, while one laboratory's films and two Te-rich glasses mostly read high. It followed the changes among bulk Ge–Ga–Se glasses, but among like tellurides it did worse than assuming none. Other temperatures are unchecked, and many such glasses soften or crystallise below 600 K.", "numerical_tests": "In tests on about ten chalcogenide cells, another k-point moved the value at 300 K by up to 4%, and the recommended 500 eV by about 1% at most. Leaving out the Born charges' forces lowered it by 2 to 6%. VASP's force constants, with our own sum, gave 7% more in one cell. Twice the atoms moved GeSe₂'s by −1 ± 3%.", "at_300_k_w_per_m_k": 0.11, "its_standard_error_over_the_cells": 0.002, "by_cell_at_300_k_w_per_m_k": {"1": 0.105, "2": 0.116, "3": 0.107, "4": 0.106, "5": 0.115, "6": 0.108}, "thermal_diffusivity_at_300_k_mm2_per_s": 0.0974, "by_temperature_w_per_m_k": {"100 K": 0.0992, "150 K": 0.104, "200 K": 0.107, "250 K": 0.109, "300 K": 0.11, "400 K": 0.111, "500 K": 0.111, "600 K": 0.111}}, "minimum_thermal_conductivity": {"method": "Cahill and Pohl's formula, for comparison, with the speeds of sound from Voigt's averages of VASP's r²SCAN+rVV10 elastic constants. For those a learned potential proposed how the ions follow a strain.", "known_error": "It reads high. For about 35 chalcogenides, the value at 300 K was a median 1.3 times the measured one, and 1.1 to 2.1 for eight in ten. Such cells' Young's moduli average about 14% under the measured ones, so the speeds are probably a little low.", "longitudinal_and_transverse_speeds_km_per_s": [2.27, 1.26], "at_300_k_w_per_m_k": 0.25, "at_high_temperature_w_per_m_k": 0.26}, "thermodynamics": {"method": "Our harmonic sums over the same r²SCAN+rVV10 modes of our DFT code, at constant volume.", "known_error": "They weren't checked against measurements. They leave out anharmonicity, expansion, the glass transition and the configurational entropy.", "heat_capacity_j_per_g_k": {"100 K": 0.188, "150 K": 0.227, "200 K": 0.25, "250 K": 0.265, "300 K": 0.274, "400 K": 0.285, "500 K": 0.29, "600 K": 0.293}, "vibrational_entropy_at_300_k_j_per_k_and_mole_of_atoms": 38.7, "zero_point_energy_mev_per_atom": 33.9}, "vibrations": {"method": "Our sums over the same harmonic r²SCAN+rVV10 modes and Allen–Feldman diffusivities of our DFT code, with the cells pooled. A participation ratio is 1 where all atoms share a mode's energy equally.", "known_error": "They weren't checked against measurements. In four cells of various glasses, VASP's wavenumbers agreed within about 5 cm⁻¹ (root mean square). So small a cell describes the lowest band poorly, and overstates a localised mode's participation ratio.", "columns": ["per cent of the modes", "their mean diffusivity in mm²/s", "per cent of the conductivity at 300 K", "their mean participation ratio at Γ", "per cent of the infrared intensity at Γ, by the Born charges of cells 1, 2, 5 and 6"], "by_wavenumber_per_cm": {"0 to 50": [17.1, 0.271, 52.2, 0.3, 1.0], "50 to 100": [23.7, 0.127, 33.6, 0.33, 2.6], "100 to 150": [13.4, 0.048, 7.0, 0.2, 3.3], "150 to 200": [10.6, 0.014, 1.6, 0.09, 3.9], "200 to 250": [7.9, 0.008, 0.7, 0.07, 2.0], "250 to 300": [2.0, 0.005, 0.1, 0.06, 2.7], "300 to 350": [6.3, 0.022, 1.2, 0.05, 21.5], "350 to 400": [9.0, 0.032, 2.5, 0.08, 18.5], "400 to 450": [3.4, 0.016, 0.4, 0.05, 17.9], "450 to 500": [3.6, 0.017, 0.5, 0.06, 19.4], "500 to 550": [2.7, 0.003, 0.1, 0.04, 6.3], "550 to 600": [0.3, 0.004, 0.0, 0.04, 0.8]}}, "dielectric_response": {"method": "Perturbation theory in r²SCAN+rVV10 by our DFT code, on one shifted k-point, with the ions' part from the harmonic modes at Γ. One soft mode can dominate that part in a cell, so these are medians over cells 1, 2, 5 and 6.", "known_error": "These weren't checked against measurements, and defect levels in a quenched cell's gap can inflate them. In 99 chalcogenide cells the electronic constant was a median 6% above that of a method in VASP, and the static one 9%. In cells 1 and 5, the program warned that the k-points may be too few for this response.", "electronic_dielectric_constant": 7.98, "static_dielectric_constant": 10.3, "mean_born_charges_e": {"As": 0.12, "S": -1.74, "Si": 2.02, "Te": -0.71}}, "run_times": ["r²SCAN+rVV10 relaxation, perturbation theory with a field and Allen–Feldman sums in our DFT code, 4 runs (100 atoms): 859 to 986 s each on 16 vCPUs (AMD EPYC).", "r²SCAN+rVV10 relaxation, perturbation theory and Allen–Feldman sums in our DFT code, 2 runs (100 atoms): 787 to 809 s each on 16 vCPUs (AMD EPYC)."]}